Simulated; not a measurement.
{"formula": "K2ZnSn", "space_group": "Cmcm", "property": "orbital make-up of the electronic states", "method": {"name": "r²SCAN, with Löwdin's projections of the states", "program": "our DFT code", "known_error": "In our tests on 61 crystals, our DFT code and VASP agreed within 0.05 eV on a centre and 1 point on a share nine times in ten, but another choice of orbitals often changes a share by 10 to 60% of itself, and typically moves a centre by 0.1 eV, or by 0.3 for an early metal's d and 0.7 for a metal's p."}, "notes": ["Our DFT code projects the states on free atoms' orbitals, made orthogonal by Löwdin's method, and our own script averages over energy, so counts and shares are approximate.", "A shell's centre is the mean energy of the middle 80% of its filled states, over all its element's atoms, and its marks are the means around their 10% and 90% points. Its count includes its share of the bonds, so a formally empty shell has one too.", "In our tests against measurement (in arXiv:1505.05245 and arXiv:2007.11150), r²SCAN put the d states of Zn and Cd 1.6 to 3.2 eV too high.", "Energies are from the valence-band top, and states are counted down to −17 eV. A shell may have gaps between its marks, so its centre is a mean and needn't be a level. Weight in a distant band can pull a mark far out, and the centre too.", "The shares of the highest filled and the lowest empty state are means over any states that are degenerate with them. Those within 0.3 eV can differ, since a flatter band nearby can outweigh that state.", "These states are calculated without spin–orbit coupling, which would split Sn 5p."], "caution": "Some of these results are doubtful; see the notes after them.", "values": {"filled_shells": {"K 3p": {"electrons_per_atom": 6.0, "centre_eV": -15.35, "lower_mark_eV": -15.4, "upper_mark_eV": -15.2}, "Zn 3d": {"electrons_per_atom": 10.0, "centre_eV": -7.23, "lower_mark_eV": -7.5, "upper_mark_eV": -6.9}, "Sn 5s": {"electrons_per_atom": 1.7, "centre_eV": -6.62, "lower_mark_eV": -8.2, "upper_mark_eV": -3.2}, "Sn 5p": {"electrons_per_atom": 4.0, "centre_eV": -1.25, "lower_mark_eV": -3.4, "upper_mark_eV": -0.4}}, "shares_within_0.3_eV_of_the_valence_band_top_percent": {"Sn 5p": 84, "Zn 3d": 1, "the rest": 15}, "shares_within_0.3_eV_of_the_conduction_band_bottom_percent": {"Sn 5p": 16, "the rest": 83}, "shares_of_the_highest_filled_state_percent": {"Sn 5p": 90, "Zn 3d": 1, "the rest": 9}, "shares_of_the_lowest_empty_state_percent": {"Sn 5p": 20, "Sn 5s": 1, "the rest": 79}}, "structure": {"cell": {"a": 10.882, "b": 8.205, "c": 6.358}, "sites": [["K", "8g", 0.1693, 0.3514, 0.25], ["Zn", "4a", 0, 0, 0], ["Sn", "4c", 0, 0.7513, 0.25]], "relaxed_in": "r²SCAN", "starting_structure": "a calculated one, made by putting other elements into a structure from the Materials Project or the Crystallography Open Database and relaxing it with the learned potential PET-OMat"}, "ground_state": {"method": "r²SCAN", "program": "our DFT code", "energy_above_hull_meV_per_atom": 0, "magnetic_order": "none"}, "notes_on_the_results": {"notes": ["The highest energy at which K 3p holds most of the states is −15.21 eV, and the next band begins 6.75 eV above that.", "The rest of the states lies in shells that aren't named, such as most elements' outer s, or in no orbital, as between the atoms. At the conduction-band bottom it is so large that the named shells are a poor description. Most metals' empty p shells aren't projected on, so their neighbours' counts and shares take in part of that weight.", "The remaining notes are on the crystal's structure and ground state.", "In r²SCAN, a gap as narrow as this crystal's is often half the real one, or less."]}, "run_times": {"this_property": ["Our DFT code, r²SCAN single point with density of states (8 atoms, 5×5×5 k-mesh, 9×9×9 k-mesh for the density of states): 19 s on 16 vCPUs (Intel Xeon)."]}}